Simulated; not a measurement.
{"formula": "Sc", "space_group": "P6_3/mmc", "property": "surface energy and work function", "of": {"face": "(1 0 -1 0)", "termination": "Sc, with Sc at 0.95 Å beneath it as cut"}, "method": {"name": "r²SCAN on a slab", "program": "dft", "known_error": "In our r²SCAN tests on four faces of Fe and Ni, work functions were 0.25 to 1.0 eV too low, and Fe's mean surface energy matched measurement; other magnets' are untested."}, "notes": ["The slab was started in the crystal's magnetic order, and no other was tried at the face.", "The surface stress is rough: in our test on one face of a metal, it went from 0.8 to 1.9 N/m with the mesh and the thickness.", "The moments are sizes, for each element's outermost atoms, however deep those lie. Each is within a sphere whose radius is about 0.4 of its atom's shortest bond, so a change in that bond at the face changes the value by that alone.", "The cut breaks 34.2 Sc–Sc (3.27 to 3.29 Å) bonds per nm², for the two new faces together.", "The slab is bare and stoichiometric. A learned potential (PET-OMat) chose its cut and starting positions, from which r²SCAN relaxed it. A reconstruction may have been missed, and no other thickness was tried.", "The remaining notes are on the crystal's structure and ground state.", "r²SCAN can give a metal moments that are too large, or that the real one lacks, and can choose the wrong order."], "values": {"surface_energy_J_per_m2": 1.37, "work_function_eV": 3.5, "tensile_surface_stress_averaged_over_directions_N_per_m": 0.7, "outer_atoms_move_out_from_slab_middle_A": {"Sc": -0.08}, "moment_within_spheres_of_topmost_atoms_μB": {"Sc": 0.34}, "their_moment_within_spheres_in_the_crystal_μB": {"Sc": 0.45}}, "measured": ["The measured work function is 3.5 ± 0.15 eV, at room temperature, by photoelectric yield, on a polycrystalline film (Eastman, Physical Review B, 1970).", "A measured value depends on the face, and on how clean and flat the surface was.", "Measured on Sc (hcp, P63/mmc): work function 3.5 eV.", "Measured on Sc (P63/mmc): work function 3.5 eV."], "structure": {"cell": {"a": 3.287, "c": 5.333}, "sites": [["Sc", "2c", "1/3", "2/3", 0.25]], "relaxed_in": "r²SCAN", "starting_structure": "a measured one from the Crystallography Open Database", "slab": {"atoms": 10, "thickness_A": 14.2, "surface_cell": {"a": 3.29, "b": 5.33, "gamma": 90.0}}}, "ground_state": {"method": "r²SCAN", "program": "dft", "energy_above_hull_meV_per_atom": 0, "magnetic_order": "ferromagnetic"}, "run_times": {"this_property": ["The learned potential PET-OMat, first guess at the structure, which DFT may not use (2 atoms): 10 s on 4 vCPUs (Intel Xeon).", "The learned potential PET-OMat, screening and relaxations of candidate slabs, 3 runs (at most 96 atoms): from 16 s (1 face) to 34 s (12 faces) on 16 vCPUs, summing to 70 s.", "r²SCAN relaxation in a fixed cell, 3 runs (spin-polarised, cell with vacuum, 4 steps): from 11 s (6 atoms, 121 k-points) to 50 s (12 atoms, 66 k-points) on 16 vCPUs (AMD EPYC), summing to 97 s.", "r²SCAN single point, 4 runs (spin-polarised): from 13 s (2 atoms, 3,757 k-points) to 73 s (2 atoms, 3,978 k-points) on 4 vCPUs (AMD EPYC), summing to 2.6 min.", "r²SCAN single point, 2 runs (spin-polarised, cell with vacuum): 49 s (10 atoms, 187 k-points) and 77 s (12 atoms, 153 k-points) on 16 vCPUs (AMD EPYC).", "Together these used 89 vCPU-minutes.", "These runs were for 3 cuts of its faces together."]}}